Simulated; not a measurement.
{"material": "amorphous SiO₂/largely crystalline HfO₂ with an oxide layer of 50% Sn and 50% Sr", "family": "dipole layers between amorphous silica and largely crystalline hafnia", "design": {"dopant": "Sr", "codopant": "Sn", "share": 50}, "added_cations_1e14_per_cm2": {"Sn": 3.63, "Sr": 3.63}, "method": "Learned potentials made this structure. NEP89 quenched the two films, and PET-MAD relaxed them, and then, with every mass set to 25 u, melted the middle of the stack at 5000 K, held it at 3200 K for 4.5 ps, cooled it to 1400 K in 9 ps and then to 100 K, and relaxed it. r²SCAN at 500 eV (PAW, Γ point, dipole correction) then relaxed it for up to 12 steps, towards 0.12 eV/Å. Atoms tagged 0 stayed where the potentials put them, and those tagged 2 moved as one body. The undoped stacks' and crystalline oxides' values were calculated beforehand in the DFT code, with the same PAW files. A threshold shift is the vacuum step of a blank, which is the same stack with a layer of HfO₂, less this stack's.", "check_against_measurements": "This method missed its check: for six elements, differences between mean shifts were 0.32 V off, where 0.25 was allowed and predicting no change gives 0.44. That supports a large change's direction, and not its size. The other quantities are unchecked. No measured shift was compared for Sn. Measured with Sr alone, in other stacks: the most negative of five caps of unknown dose (Kirsch et al., Applied Physics Letters, 2008), whose shifts were 0.25 to 0.6 V in size (Sivasubramani et al., VLSI Symposium 2007).", "limits": "There is no silicon channel, gate metal or fixed charge, and the layer was put at the interface by hand. The potentials have no explicit long-range electrostatics. PET-MAD's energies favour large dipoles more than r²SCAN's do, so it probably exaggerates differences between layers. The slab's free faces can set its gap. The melt's height is fixed by an assumed volume for each oxide, which the added thickness mostly repeats.", "note": "This is one small glass. Its step scatters from glass to glass by 0.6 to 1.2 V, depending on the layer, so only the mean of many is a prediction. A state's shares are as the DFT code divides it among the atoms, and another division would give other shares.", "zero_of_the_shifts": "The blank only adds HfO₂ to HfO₂, which should shift nothing, yet its vacuum step lies 0.26 ± 0.05 V from that of the stack with no layer, for an unknown cause. So the zero of these shifts is unsure by about that much, and those from the blank were mostly more negative than the measured ones.", "threshold_shift_of_all_cells_V": {"mean": -0.624, "standard_error": 0.077, "cells": 123, "mean_from_the_stack_with_no_layer": -0.378}, "r2SCAN": {"vacuum_step_hafnia_less_silica_eV": -0.853, "slab_gap_eV": 3.804, "highest_filled_state_shares": {"O": 0.95, "Si": 0.0, "Hf": 0.05, "Sr": 0.0, "Sn": 0.0}, "lowest_empty_state_shares": {"O": 0.62, "Si": 0.03, "Hf": 0.05, "Sr": 0.05, "Sn": 0.25}, "threshold_shift_V": -0.443, "largest_force_left_eV_per_angstrom": 0.087, "dopants": {"Sn": {"effective_coordination_number": 5.18, "oxygen_bond_angstrom": 2.039, "share_of_its_oxygens_on_Si": 0.44, "share_of_its_oxygens_on_Hf": 0.31}, "Sr": {"effective_coordination_number": 5.27, "oxygen_bond_angstrom": 2.566, "share_of_its_oxygens_on_Si": 0.57, "share_of_its_oxygens_on_Hf": 0.33}}, "Si_O_Si_bridges": 42, "oxygens_on_one_Si": 12, "O_O_bonds": 0}, "structure_from_the_learned_potentials": {"cell_angstrom": [10.5, 10.5, 29.0], "elements": "O O Si O O O O Si O O O Si O O O Si O Si Si O O O O O O O Si O Si Si O O O Si O O Si O Si O Si O O O O Si O O Si O Si O O O O Si O O Si O O Si Si O O Si Si O Si Si O O O O Hf O O O O O O O O O Hf Hf O Hf Hf O O Hf O Hf O O O Hf O Hf Hf O O O O O O Hf Hf O O O Hf Hf O O Hf O Hf O O Hf O O O Hf O O O O Hf Hf O Hf O O O Hf O O O O Hf Hf Sr Sr O O Sr Sn O Sr Sn O O O O Sn O Sn O O O O", "tags": "10001001100001100100101100100110101011111001100111110011100001001111001122121112221222121112211211212121222122111212121122221221111222112111212111111111111111111111", "positions_angstrom": [[6.454, 9.118, 9.899], [10.329, 9.98, 5.469], [3.38, 1.358, 6.172], [6.757, 5.049, 8.366], [2.274, 8.464, 12.006], [6.169, 8.656, 5.669], [4.841, 9.188, 7.851], [3.846, 8.997, 12.068], [4.723, 3.244, 13.365], [3.032, 5.545, 5.244], [8.821, 7.913, 5.545], [7.364, 7.682, 6.212], [7.902, 3.769, 6.397], [8.402, 7.534, 10.427], [3.128, 1.885, 10.304], [0.332, 0.782, 6.287], [10.494, 8.426, 7.577], [4.213, 2.064, 9.147], [10.331, 9.633, 8.666], [9.469, 2.91, 8.393], [8.896, 4.525, 13.777], [4.723, 3.605, 8.993], [5.413, 5.976, 10.289], [5.38, 0.933, 9.355], [10.488, 4.592, 6.689], [1.016, 7.548, 5.278], [10.266, 3.526, 9.734], [3.54, 8.05, 5.906], [9.413, 3.357, 6.832], [4.902, 6.091, 11.831], [0.799, 4.512, 12.989], [0.295, 0.471, 7.891], [0.562, 2.333, 10.461], [10.304, 8.426, 5.947], [4.774, 7.633, 12.31], [1.853, 0.997, 5.852], [1.094, 9.357, 11.378], [6.048, 5.35, 12.806], [1.872, 1.843, 11.314], [6.337, 3.624, 10.956], [7.934, 9.713, 16.294], [9.912, 2.078, 5.965], [6.963, 6.157, 5.909], [9.437, 4.227, 10.981], [0.809, 4.646, 9.162], [3.625, 4.202, 6.01], [1.872, 6.428, 7.409], [4.192, 9.895, 13.342], [7.772, 8.476, 9.265], [4.04, 9.51, 10.519], [5.864, 4.547, 9.656], [0.92, 9.25, 9.784], [3.558, 1.579, 7.779], [3.666, 2.724, 5.32], [7.136, 2.564, 13.24], [5.116, 9.82, 9.346], [3.253, 5.838, 14.755], [4.324, 0.111, 5.705], [2.386, 6.914, 5.926], [5.187, 4.408, 6.377], [7.48, 7.823, 7.812], [8.946, 7.818, 11.948], [4.714, 9.126, 6.25], [2.556, 3.998, 7.233], [10.1, 9.023, 11.955], [9.793, 4.879, 12.457], [6.106, 3.671, 12.611], [2.293, 2.528, 12.664], [6.7, 4.818, 6.754], [1.29, 4.928, 7.645], [9.742, 6.491, 12.364], [8.81, 9.742, 9.167], [6.337, 5.678, 23.692], [1.087, 8.432, 21.931], [2.896, 3.316, 18.438], [1.079, 5.704, 21.74], [2.855, 9.84, 20.073], [2.24, 3.321, 15.211], [7.998, 4.629, 18.162], [4.591, 8.434, 21.92], [4.589, 0.458, 21.734], [6.337, 0.428, 23.687], [9.887, 7.09, 19.844], [2.834, 5.679, 23.686], [9.84, 9.552, 22.229], [8.085, 1.714, 23.324], [2.814, 4.547, 20.094], [8.086, 6.963, 23.322], [1.082, 0.777, 19.622], [4.549, 9.819, 18.064], [1.06, 2.363, 18.16], [4.587, 1.716, 23.318], [4.586, 3.182, 21.929], [4.534, 0.693, 19.569], [6.334, 7.081, 19.902], [9.837, 8.116, 23.756], [0.255, 5.685, 15.435], [8.009, 0.73, 19.64], [6.335, 8.119, 23.743], [4.624, 5.931, 19.608], [4.587, 6.968, 23.313], [9.705, 9.79, 19.997], [6.335, 2.869, 23.753], [6.309, 4.554, 20.069], [1.083, 3.179, 21.928], [9.834, 5.674, 23.692], [8.093, 8.428, 21.931], [9.869, 8.562, 18.347], [9.832, 4.298, 22.222], [9.833, 2.867, 23.749], [6.349, 9.798, 20.032], [9.975, 4.561, 19.945], [8.082, 5.991, 19.624], [2.833, 4.3, 22.222], [9.779, 1.797, 19.885], [2.84, 8.118, 23.743], [2.847, 8.592, 18.318], [9.84, 0.426, 23.7], [9.669, 3.234, 18.391], [4.597, 4.556, 18.123], [2.834, 2.868, 23.748], [2.84, 9.551, 22.218], [8.092, 0.453, 21.744], [4.588, 5.703, 21.736], [0.962, 7.325, 17.938], [1.085, 1.715, 23.32], [2.841, 0.427, 23.685], [9.504, 3.402, 16.336], [4.657, 7.302, 18.029], [9.765, 2.006, 14.177], [6.294, 3.305, 18.24], [6.337, 4.3, 22.223], [8.083, 3.175, 21.929], [1.084, 6.965, 23.32], [8.051, 2.087, 18.098], [7.689, 0.478, 15.3], [8.084, 5.703, 21.74], [1.123, 5.984, 19.597], [7.921, 10.018, 17.94], [2.852, 1.855, 19.884], [1.082, 0.456, 21.74], [1.103, 9.874, 18.179], [6.343, 9.551, 22.218], [6.26, 8.481, 18.398], [4.404, 1.605, 15.106], [8.587, 0.344, 12.892], [8.089, 7.43, 18.122], [9.346, 8.913, 16.204], [4.689, 7.927, 14.897], [0.295, 3.655, 14.834], [4.432, 2.045, 17.855], [8.607, 6.756, 15.099], [1.931, 6.278, 16.228], [6.41, 3.068, 16.12], [6.234, 1.846, 19.746], [3.495, 5.333, 11.898], [1.735, 4.963, 17.805], [8.033, 2.561, 15.137], [2.824, 7.112, 19.76], [2.925, 4.266, 13.455], [6.657, 8.683, 16.192], [2.756, 8.101, 16.304], [7.962, 8.328, 13.088], [1.381, 0.372, 11.795]]}, "structure_after_r2SCAN": {"cell_angstrom": [10.5, 10.5, 29.0], "elements": "O O Si O O O O Si O O O Si O O O Si O Si Si O O O O O O O Si O Si Si O O O Si O O Si O Si O Si O O O O Si O O Si O Si O O O O Si O O Si O O Si Si O O Si Si O Si Si O O O O Hf O O O O O O O O O Hf Hf O Hf Hf O O Hf O Hf O O O Hf O Hf Hf O O O O O O Hf Hf O O O Hf Hf O O Hf O Hf O O Hf O O O Hf O O O O Hf Hf O Hf O O O Hf O O O O Hf Hf Sr Sr O O Sr Sn O Sr Sn O O O O Sn O Sn O O O O", "tags": "10001001100001100100101100100110101011111001100111110011100001001111001122121112221222121112211211212121222122111212121122221221111222112111212111111111111111111111", "positions_angstrom": [[6.454, 9.154, 9.897], [10.329, 9.98, 5.469], [3.38, 1.358, 6.172], [6.757, 5.049, 8.366], [2.199, 8.415, 11.983], [6.169, 8.656, 5.669], [4.841, 9.188, 7.851], [3.756, 8.976, 11.969], [4.583, 3.244, 13.179], [3.032, 5.545, 5.244], [8.821, 7.913, 5.545], [7.364, 7.682, 6.212], [7.902, 3.769, 6.397], [8.4, 7.506, 10.339], [3.079, 1.934, 10.298], [0.332, 0.782, 6.287], [10.494, 8.426, 7.577], [4.189, 2.08, 9.156], [10.331, 9.633, 8.666], [9.469, 2.91, 8.393], [8.646, 4.468, 13.473], [4.723, 3.605, 8.993], [5.321, 6.006, 10.219], [5.343, 0.941, 9.398], [10.488, 4.592, 6.689], [1.016, 7.548, 5.278], [10.257, 3.531, 9.7], [3.54, 8.05, 5.906], [9.413, 3.357, 6.832], [4.777, 6.079, 11.751], [0.648, 4.358, 12.787], [0.295, 0.471, 7.891], [0.509, 2.341, 10.477], [10.304, 8.426, 5.947], [4.666, 7.618, 12.226], [1.853, 0.997, 5.852], [1.024, 9.314, 11.362], [5.901, 5.356, 12.758], [1.815, 1.81, 11.294], [6.339, 3.692, 10.891], [7.634, 9.651, 15.874], [9.912, 2.078, 5.965], [6.963, 6.157, 5.909], [9.318, 4.258, 10.806], [0.838, 4.626, 9.158], [3.625, 4.202, 6.01], [1.872, 6.428, 7.409], [4.094, 9.914, 13.207], [7.76, 8.496, 9.247], [3.962, 9.466, 10.424], [5.834, 4.59, 9.621], [0.902, 9.203, 9.768], [3.558, 1.579, 7.779], [3.666, 2.724, 5.32], [6.96, 2.475, 13.027], [5.101, 9.826, 9.336], [2.976, 5.817, 14.562], [4.324, 0.111, 5.705], [2.386, 6.914, 5.926], [5.187, 4.408, 6.377], [7.48, 7.823, 7.812], [8.908, 7.776, 11.874], [4.714, 9.126, 6.25], [2.556, 3.998, 7.233], [10.026, 9.012, 11.915], [9.664, 4.862, 12.29], [5.997, 3.681, 12.508], [2.22, 2.415, 12.696], [6.7, 4.818, 6.754], [1.29, 4.928, 7.645], [9.754, 6.47, 12.235], [8.802, 9.765, 9.151], [5.946, 5.696, 23.211], [0.696, 8.45, 21.45], [2.504, 3.327, 17.862], [0.688, 5.722, 21.259], [2.477, 9.878, 19.589], [2.039, 3.312, 15.159], [7.616, 4.641, 17.716], [4.2, 8.452, 21.438], [4.198, 0.476, 21.253], [5.946, 0.446, 23.206], [9.501, 7.111, 19.4], [2.443, 5.697, 23.204], [9.448, 9.57, 21.748], [7.694, 1.733, 22.843], [2.438, 4.551, 19.59], [7.695, 6.982, 22.84], [0.702, 0.811, 19.156], [4.177, 9.837, 17.571], [0.64, 2.369, 17.701], [4.196, 1.734, 22.837], [4.194, 3.2, 21.448], [4.158, 0.726, 19.082], [5.927, 7.095, 19.434], [9.446, 8.134, 23.275], [-0.061, 5.646, 15.033], [7.635, 0.74, 19.181], [5.944, 8.137, 23.262], [4.223, 5.927, 19.121], [4.196, 6.986, 22.832], [9.324, 9.818, 19.548], [5.944, 2.887, 23.272], [5.908, 4.575, 19.588], [0.692, 3.197, 21.447], [9.443, 5.692, 23.211], [7.702, 8.446, 21.45], [9.493, 8.579, 17.926], [9.441, 4.316, 21.74], [9.442, 2.885, 23.268], [5.964, 9.819, 19.554], [9.576, 4.598, 19.517], [7.689, 6.007, 19.167], [2.442, 4.318, 21.74], [9.393, 1.819, 19.478], [2.449, 8.136, 23.261], [2.462, 8.636, 17.87], [9.449, 0.444, 23.219], [9.288, 3.252, 18.02], [4.217, 4.573, 17.617], [2.443, 2.886, 23.267], [2.449, 9.569, 21.736], [7.701, 0.471, 21.262], [4.197, 5.722, 21.255], [0.585, 7.349, 17.513], [0.694, 1.733, 22.839], [2.45, 0.445, 23.204], [9.177, 3.499, 15.998], [4.28, 7.314, 17.517], [9.585, 1.916, 13.995], [5.908, 3.313, 17.78], [5.946, 4.318, 21.742], [7.692, 3.193, 21.448], [0.693, 6.984, 22.839], [7.697, 2.079, 17.633], [7.413, 0.445, 14.934], [7.693, 5.721, 21.258], [0.748, 6.001, 19.156], [7.6, 9.995, 17.506], [2.478, 1.887, 19.345], [0.691, 0.475, 21.258], [0.712, 9.898, 17.73], [5.952, 9.569, 21.737], [5.888, 8.489, 17.956], [4.154, 1.434, 14.754], [8.37, 0.31, 12.614], [7.709, 7.413, 17.669], [9.033, 8.846, 15.799], [4.362, 7.856, 14.756], [0.11, 3.552, 14.626], [4.09, 2.048, 17.37], [8.209, 6.576, 14.912], [1.526, 6.356, 15.852], [6.124, 3.072, 15.718], [5.861, 1.862, 19.281], [3.373, 5.312, 11.775], [1.304, 4.99, 17.382], [7.807, 2.49, 14.885], [2.452, 7.14, 19.286], [2.784, 4.234, 13.336], [6.341, 8.66, 15.794], [2.299, 8.192, 15.853], [7.842, 8.243, 12.943], [1.35, 0.328, 11.723]]}, "run_times": ["melt and quench of 2 cells with the learned potential PET-MAD, 64 runs (164 atoms): 2,154 to 6,388 s each on 4 vCPUs (AMD EPYC, Intel Xeon).", "r²SCAN relaxation, 127 runs (164 atoms): 113 to 1,072 s each on 16 vCPUs (AMD EPYC, Intel Xeon).", "HSE06 single point, 3 runs (164 atoms): 432 to 1,224 s each on 16 vCPUs (AMD EPYC, Intel Xeon)."]}